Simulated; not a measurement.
{"formula": "Yb3Cu4Ge4", "space_group": "Immm", "property": "a calculation that gave no result", "of": {"calculation": "a slab", "settings": {"faces": 3, "most_electrons": 2100, "hybrid_electrons": 1200, "states": true, "thickness": 12, "hybrid": false}, "face": "(1 0 0)"}, "method": {"name": "a slab, for the crystal as relaxed in r²SCAN", "program": "dft"}, "notes": ["The remaining notes are on the crystal's structure and ground state.", "r²SCAN binds trivalent Yb too weakly, by about 0.6 eV for each Yb atom beyond its usual error, and divalent YbCl₂ by 0.4, in our tests against measurement. It also puts Yb's filled 4f levels too high, which narrows the gap of a compound of divalent Yb or closes it."], "caution": "The crystal's structure or ground state is in some doubt; see the notes after the results.", "structure": {"cell": {"a": 4.177, "b": 6.644, "c": 13.774}, "sites": [["Yb", "2a", 0, 0, 0], ["Yb", "4j", 0.5, 0, 0.3707], ["Cu", "8l", 0, 0.3117, 0.3306], ["Ge", "4h", 0, 0.1881, 0.5], ["Ge", "4i", 0, 0, 0.2182]], "relaxed_in": "r²SCAN", "starting_structure": "a calculated one from the Materials Project"}, "ground_state": {"method": "r²SCAN", "program": "dft", "energy_above_hull_meV_per_atom": 6, "magnetic_order": "ferromagnetic", "kind_of_order_is_decided_in_this_method": false}, "notes_on_the_results": {"notes": ["The slab of (1 0 0) gave no values. A run needed more time or memory than it was given.", "The remaining notes are on the crystal's structure and ground state.", "The magnetic order is undecided, since the lowest states are too close to rank with confidence. DFT often gives a metal weak moments that the real one lacks, so this one's may not be real.", "Spin–orbit coupling takes the ground state's density of states at the Fermi level from 1.28 to 1.62 per eV per atom. So large a change may come from a sharp peak, and is then unreliable."]}, "run_times": {"this_calculation": ["The learned potential PET-OMat, first guess at the structure, which DFT may not use (11 atoms): 6 s on 4 vCPUs (AMD EPYC).", "The learned potential PET-OMat, screening and relaxations of candidate slabs, 3 runs (at most 96 atoms): from 39 s (1 face) to 4.9 min (13 faces) on 16 vCPUs, summing to 6.8 min.", "r²SCAN relaxation in a fixed cell, 2 runs (spin-polarised, cell with vacuum): 3.0 min (22 atoms, 54 k-points, 5 steps) and 4.2 min (55 atoms, 20 k-points, 6 steps) on 16 vCPUs.", "r²SCAN single point, 4 runs (spin-polarised): from 72 s (11 atoms, 1,092 k-points) to 9.3 min (55 atoms, 42 k-points, cell with vacuum) on 16 vCPUs, summing to 19 min.", "r²SCAN relaxation in a fixed cell, with its SCF unconverged, 3 runs (spin-polarised, cell with vacuum): from 52 min to 1.7 h (both of those: 55 atoms, 18 k-points) on 16 vCPUs (Intel Xeon), summing to 3.9 h.", "r²SCAN relaxation in a fixed cell, out of memory (55 atoms, 18 k-points, spin-polarised, cell with vacuum): 4 s on 32 vCPUs (Intel Xeon).", "r²SCAN relaxation in a fixed cell, unfinished (44 atoms, 25 k-points, spin-polarised, cell with vacuum): 5.0 h on 32 vCPUs (Intel Xeon).", "Together these used 231 vCPU-hours."]}}